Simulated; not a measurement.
{"material": "amorphous Al₂Si₂O₇ on monolayer MoSe₂", "family": "amorphous insulators on monolayer channels", "design": {"channel": "MoSe2", "host": "Si", "guest": "Al", "share": 0.5, "nitrogen": 0}, "what": "one periodic stack of amorphous Al₂Si₂O₇ and monolayer MoSe₂, with two interfaces", "formula": "Al26Mo12H8O95Se24Si26", "method": "A stack is periodic, with one perfect trigonal prismatic sheet of 12 formula units between the two faces of a film of the insulator. The film was melted and quenched alone by the learned potential PET-MAD, with every mass set to 25 u, and four hydrogens on each face, which extra anions balance (two H₂O in an oxide). Restraints kept it within 21 Å, the anions apart, and each hydrogen on an anion near its face. That potential, with D3's dispersion, laid the sheet on the film and set the stack's height. Then r²SCAN+rVV10 relaxed its atoms for up to about eight steps at Γ, and r²SCAN at one other k-point lined up the sheet and the film's middle by the potentials at their atoms. The insulator's edges are medians over 6 cells of the glass alone, which PET-MAD quenched and r²SCAN relaxed. They are from PBE0 with 1/ε∞ of exact exchange, in one snapshot of PET-MAD's zero-point and 300 K vibrations. The sheet is cut from the 2H crystal, as r²SCAN+rVV10 relaxes that. Its edges are the free sheet's in HSE06, each moved as spin–orbit coupling moves r²SCAN's. The code is our DFT code, but for the crystal, the spin–orbit shifts and the glass's ε∞, which are VASP's.", "check_against_measurements": {"summary": "This method failed its check, against 20 barriers for holes by photoemission on MoS₂ and WS₂ of one or more layers. A change of insulator was 1.31 eV off (root mean square), where 0.5 was allowed and predicting no change gives 1.28. The values were 1.0 eV off, and the worst, one each of TiO₂ and ZnO, 2.5 eV. Three changes of channel on silica were 0.95 eV off, against 0.57. Six conduction edges by internal photoemission were from 0.4 eV too low to 1.4 eV too high. These figures are from before hydrogen was tethered to the anions in the melt. The channel's gap, which the barrier for electrons subtracts, is unchecked, as are the density, the permittivity and the bonds.", "properties": {}}, "caveats": ["The barriers rest on the dipoles of the film's faces, which the potential and the assumed amount of hydrogen set, and the standard errors leave that out. The potential feels no long-range field, and nothing keeps a film unpolarised. So a stack's barriers are for the film's middle, between faces whose own can differ by 2 eV. An insulator that is grown on a sheet may meet it quite differently, and its screening of the sheet's gap isn't included.", "A stack has a gap if r²SCAN gives it over 0.3 eV at its one k-point. The others are averaged in, and the mean is unsound if they are the majority.", "By our own rule, a cell is partly crystallised if its cations' strongest Bragg peak is over half a perfect crystal's. Glassy ones have 0.15 to 0.4 of it, and some lie between.", "The hybrid's gaps of these glasses can miss those of real films by about 2 eV either way. Silica's is 9.9 eV against a measured 8.9 (Afanas'ev and Stesmans, 2000).", "The quick quench leaves defects in some films, such as molecules of water, or silicon with under four anions."], "this_stack": {"electron_barrier_ev": 3.979, "hole_barrier_ev": 2.776, "r2scan_gap_at_one_k_point_ev": 1.648}, "mean_of_all_stacks": {"electron_barrier_ev": 2.171, "hole_barrier_ev": 4.585, "percent_with_a_gap": 100.0}, "partly_crystallised": false, "strongest_bragg_peak_of_the_cations": 0.27, "closest_pair_across_without_hydrogen": {"atoms": "Se–O", "angstrom": 3.09}, "hydrogens_on_no_anion": 0, "oxygens_with_two_or_more_hydrogens": 2, "silicons_with_under_four_anions": 0, "quench_ps": 13.8, "structure_from_learned_potential": {"lattice_angstrom": [[11.46, 0.0, 0.0], [-5.73, 9.924, 0.0], [0.0, 0.0, 26.685]], "sites_fractional": [["Mo", 0.1935, 0.6959, 0.0607], ["Se", 0.8616, 0.3647, 0.9985], ["Se", 0.8617, 0.364, 0.1221], ["Mo", 0.361, 0.0317, 0.0607], ["Se", 0.0276, 0.6962, 0.9983], ["Se", 0.0275, 0.6993, 0.1214], ["Mo", 0.1952, 0.1983, 0.0598], ["Se", 0.8615, 0.8641, 0.9975], ["Se", 0.8632, 0.8675, 0.1205], ["Mo", 0.3611, 0.5308, 0.0603], ["Se", 0.0299, 0.1993, 0.9975], ["Se", 0.0286, 0.198, 0.122], ["Mo", 0.5284, 0.8633, 0.0608], ["Se", 0.1947, 0.5309, 0.9981], ["Se", 0.1943, 0.5301, 0.1223], ["Mo", 0.5274, 0.3648, 0.0606], ["Se", 0.1964, 0.0319, 0.9975], ["Se", 0.1941, 0.0318, 0.1221], ["Mo", 0.6946, 0.698, 0.06], ["Se", 0.3622, 0.3653, 0.9981], ["Se", 0.3601, 0.364, 0.1223], ["Mo", 0.8637, 0.0331, 0.0595], ["Se", 0.5276, 0.6975, 0.9981], ["Se", 0.5283, 0.6972, 0.1227], ["Mo", 0.6949, 0.1984, 0.0606], ["Se", 0.3595, 0.8626, 0.9997], ["Se", 0.3617, 0.8644, 0.1223], ["Mo", 0.8613, 0.5307, 0.0604], ["Se", 0.5276, 0.1985, 0.999], ["Se", 0.5278, 0.1981, 0.1227], ["Mo", 0.0293, 0.8656, 0.0592], ["Se", 0.6944, 0.5307, 0.9983], ["Se", 0.6946, 0.5315, 0.1224], ["Mo", 0.0288, 0.3645, 0.0602], ["Se", 0.695, 0.031, 0.9992], ["Se", 0.6963, 0.0317, 0.1221], ["O", 0.2393, 0.7463, 0.5784], ["O", 0.5897, 0.1084, 0.6289], ["Al", 0.5582, 0.159, 0.8638], ["O", 0.2127, 0.3472, 0.4693], ["O", 0.5864, 0.1033, 0.809], ["O", 0.4056, 0.653, 0.585], ["O", 0.9738, 0.3878, 0.8646], ["O", 0.3707, 0.3733, 0.6231], ["Si", 0.9508, 0.4277, 0.2525], ["O", 0.8222, 0.2801, 0.2504], ["O", 0.645, 0.8126, 0.6353], ["Al", 0.216, 0.1715, 0.2915], ["Al", 0.7367, 0.6468, 0.3489], ["O", 0.5179, 0.9193, 0.4536], ["O", 0.3268, 0.0085, 0.5753], ["Si", 0.3443, 0.201, 0.8291], ["O", 0.5496, 0.0932, 0.286], ["Si", 0.2672, 0.63, 0.5589], ["O", 0.4081, 0.7082, 0.3856], ["O", 0.1102, 0.8386, 0.6279], ["O", 0.0384, 0.1761, 0.7483], ["O", 0.9597, 0.4867, 0.3127], ["O", 0.8164, 0.7395, 0.2251], ["O", 0.3106, 0.064, 0.2878], ["Si", 0.8798, 0.7755, 0.7604], ["Si", 0.258, 0.875, 0.6095], ["Si", 0.0282, 0.8881, 0.6626], ["O", 0.566, 0.0009, 0.7194], ["O", 0.4417, 0.5494, 0.7005], ["O", 0.6467, 0.7476, 0.5429], ["Al", 0.9086, 0.8784, 0.2735], ["Si", 0.8496, 0.4065, 0.746], ["O", 0.7538, 0.3707, 0.6305], ["O", 0.1448, 0.4233, 0.3373], ["O", 0.6543, 0.536, 0.6217], ["O", 0.5281, 0.2679, 0.5761], ["O", 0.8076, 0.4233, 0.8033], ["O", 0.8056, 0.4449, 0.4832], ["O", 0.5702, 0.837, 0.3033], ["O", 0.2394, 0.1807, 0.3552], ["Al", 0.168, 0.1281, 0.7389], ["Al", 0.1284, 0.7733, 0.41], ["Al", 0.7262, 0.4841, 0.6656], ["Al", 0.2075, 0.1968, 0.484], ["Al", 0.5145, 0.4321, 0.5861], ["O", 0.7268, 0.6506, 0.4684], ["O", 0.9177, 0.9306, 0.7771], ["O", 0.8843, 0.1128, 0.4217], ["O", 0.8016, 0.5651, 0.3876], ["O", 0.9564, 0.3859, 0.4], ["Al", 0.8647, 0.6262, 0.2522], ["O", 0.3235, 0.2817, 0.7183], ["O", 0.3271, 0.6019, 0.2803], ["O", 0.8227, 0.9887, 0.697], ["O", 0.2866, 0.8483, 0.4394], ["Si", 0.4662, 0.2776, 0.7296], ["O", 0.7193, 0.2098, 0.5496], ["Si", 0.398, 0.1438, 0.542], ["Al", 0.4316, 0.0123, 0.445], ["Al", 0.1458, 0.5144, 0.8373], ["O", 0.1945, 0.8443, 0.2297], ["O", 0.0884, 0.8248, 0.8862], ["Si", 0.3336, 0.4579, 0.8299], ["Si", 0.5596, 0.7776, 0.5834], ["O", 0.1517, 0.9117, 0.3646], ["Al", 0.8256, 0.2192, 0.389], ["O", 0.9562, 0.291, 0.496], ["O", 0.5275, 0.0101, 0.9027], ["O", 0.5126, 0.488, 0.5261], ["O", 0.8134, 0.818, 0.33], ["O", 0.8484, 0.5171, 0.711], ["Si", 0.6682, 0.1072, 0.7608], ["O", 0.9588, 0.7854, 0.7093], ["Al", 0.8388, 0.594, 0.4554], ["Si", 0.2118, 0.4463, 0.2812], ["Al", 0.4035, 0.7475, 0.3177], ["O", 0.2694, 0.6279, 0.4948], ["Al", 0.1507, 0.902, 0.2929], ["O", 0.2415, 0.3249, 0.2689], ["O", 0.9302, 0.5383, 0.2218], ["O", 0.7869, 0.0771, 0.7806], ["O", 0.4015, 0.1459, 0.8727], ["Al", 0.7097, 0.0485, 0.5611], ["O", 0.9008, 0.5659, 0.8843], ["O", 0.079, 0.0123, 0.2743], ["O", 0.3074, 0.2092, 0.5342], ["O", 0.3372, 0.8625, 0.3149], ["O", 0.128, 0.0325, 0.6868], ["Si", 0.4911, 0.0397, 0.6767], ["O", 0.0015, 0.7223, 0.4505], ["O", 0.4073, 0.0732, 0.3782], ["O", 0.4735, 0.533, 0.8015], ["O", 0.3564, 0.9075, 0.6583], ["O", 0.2875, 0.5329, 0.8709], ["Al", 0.0993, 0.3552, 0.7374], ["O", 0.1999, 0.4287, 0.7923], ["O", 0.6751, 0.87, 0.3975], ["Al", 0.3709, 0.751, 0.4491], ["O", 0.988, 0.7656, 0.284], ["O", 0.7086, 0.2944, 0.8882], ["O", 0.2166, 0.0941, 0.7966], ["Al", 0.7174, 0.1805, 0.2981], ["O", 0.7217, 0.6904, 0.7522], ["Si", 0.9325, 0.1378, 0.4807], ["O", 0.2408, 0.0892, 0.444], ["O", 0.7366, 0.2512, 0.7319], ["O", 0.1829, 0.3837, 0.6823], ["O", 0.1167, 0.6455, 0.8303], ["Si", 0.5508, 0.7105, 0.4007], ["O", 0.7781, 0.0316, 0.5029], ["O", 0.9915, 0.4119, 0.7504], ["Si", 0.6026, 0.6315, 0.5008], ["Si", 0.885, 0.0379, 0.7509], ["O", 0.7427, 0.5358, 0.2981], ["Al", 0.7286, 0.9216, 0.3287], ["Si", 0.4151, 0.0262, 0.317], ["O", 0.5526, 0.9072, 0.5639], ["Si", 0.6541, 0.249, 0.598], ["Al", 0.7995, 0.4554, 0.3428], ["Al", 0.5596, 0.5653, 0.7442], ["O", 0.0367, 0.0979, 0.4991], ["O", 0.4722, 0.2685, 0.7898], ["Si", 0.8353, 0.4156, 0.8611], ["O", 0.5133, 0.6716, 0.4595], ["O", 0.579, 0.6125, 0.3678], ["Al", 0.1402, 0.4204, 0.5023], ["Al", 0.7936, 0.2946, 0.4901], ["O", 0.8228, 0.057, 0.6044], ["Si", 0.0625, 0.4897, 0.361], ["O", 0.0912, 0.4321, 0.2424], ["Si", 0.801, 0.9352, 0.6397], ["O", 0.9384, 0.7241, 0.8051], ["O", 0.1382, 0.6428, 0.3774], ["O", 0.708, 0.1699, 0.4403], ["Si", 0.2509, 0.0694, 0.3865], ["O", 0.3108, 0.3144, 0.8509], ["O", 0.4669, 0.1205, 0.4937], ["O", 0.7765, 0.0976, 0.3377], ["O", 0.1501, 0.4765, 0.5636], ["Al", 0.6937, 0.9985, 0.4434], ["O", 0.5865, 0.4262, 0.7155], ["O", 0.8231, 0.9726, 0.263], ["Si", 0.0139, 0.6938, 0.8494], ["Si", 0.3328, 0.4117, 0.6748], ["O", 0.9102, 0.888, 0.6292], ["O", 0.4576, 0.1535, 0.6991], ["O", 0.7303, 0.2856, 0.3489], ["H", 0.2859, 0.8738, 0.2192], ["H", 0.7542, 0.9462, 0.2379], ["H", 0.731, 0.7171, 0.2105], ["H", 0.1389, 0.7506, 0.22], ["H", 0.949, 0.294, 0.8655], ["H", 0.4403, 0.9581, 0.919], ["H", 0.5949, 0.0144, 0.9264], ["H", 0.1226, 0.9098, 0.869]]}, "structure_after_r2scan": {"lattice_angstrom": [[11.46, 0.0, 0.0], [-5.73, 9.924, 0.0], [0.0, 0.0, 26.685]], "sites_fractional": [["Mo", 0.2078, 0.705, 0.0614], ["Se", 0.8768, 0.3739, 0.9983], ["Se", 0.8765, 0.3729, 0.1223], ["Mo", 0.3763, 0.0416, 0.0612], ["Se", 0.0428, 0.7058, 0.9984], ["Se", 0.0413, 0.7073, 0.1224], ["Mo", 0.2103, 0.2076, 0.0603], ["Se", 0.8776, 0.8739, 0.9976], ["Se", 0.8787, 0.8771, 0.1215], ["Mo", 0.3766, 0.541, 0.0608], ["Se", 0.045, 0.2087, 0.9976], ["Se", 0.0437, 0.2073, 0.1228], ["Mo", 0.5437, 0.8731, 0.0611], ["Se", 0.2098, 0.5407, 0.9983], ["Se", 0.2095, 0.5393, 0.1235], ["Mo", 0.5427, 0.3742, 0.0608], ["Se", 0.2112, 0.0413, 0.9978], ["Se", 0.2094, 0.0413, 0.123], ["Mo", 0.7105, 0.7078, 0.0604], ["Se", 0.3769, 0.375, 0.9981], ["Se", 0.3759, 0.3738, 0.123], ["Mo", 0.8784, 0.042, 0.0598], ["Se", 0.5431, 0.7071, 0.9983], ["Se", 0.5443, 0.7071, 0.1233], ["Mo", 0.7092, 0.2074, 0.0606], ["Se", 0.3736, 0.8715, 0.0003], ["Se", 0.3766, 0.8736, 0.1232], ["Mo", 0.8761, 0.54, 0.0606], ["Se", 0.5422, 0.208, 0.9989], ["Se", 0.5435, 0.2081, 0.1234], ["Mo", 0.0445, 0.8747, 0.06], ["Se", 0.7097, 0.5403, 0.9981], ["Se", 0.7097, 0.5403, 0.1227], ["Mo", 0.0438, 0.3738, 0.0605], ["Se", 0.7101, 0.0406, 0.999], ["Se", 0.7116, 0.0412, 0.1228], ["O", 0.2341, 0.7425, 0.5791], ["O", 0.5853, 0.1045, 0.629], ["Al", 0.5575, 0.1623, 0.8639], ["O", 0.2062, 0.3426, 0.4703], ["O", 0.5854, 0.1059, 0.8092], ["O", 0.3999, 0.6482, 0.5858], ["O", 0.9721, 0.3866, 0.862], ["O", 0.3697, 0.3702, 0.6227], ["Si", 0.9456, 0.4237, 0.2524], ["O", 0.817, 0.2758, 0.2505], ["O", 0.6394, 0.8096, 0.6363], ["Al", 0.2115, 0.1672, 0.2915], ["Al", 0.7315, 0.643, 0.3493], ["O", 0.5142, 0.9168, 0.4532], ["O", 0.3229, 0.0048, 0.5759], ["Si", 0.3427, 0.2018, 0.8283], ["O", 0.5438, 0.0895, 0.2863], ["Si", 0.2619, 0.6261, 0.5596], ["O", 0.4032, 0.7045, 0.3863], ["O", 0.1061, 0.8364, 0.6287], ["O", 0.0366, 0.1762, 0.7478], ["O", 0.9543, 0.4828, 0.3126], ["O", 0.8133, 0.7366, 0.225], ["O", 0.306, 0.0615, 0.2883], ["Si", 0.8777, 0.7768, 0.7613], ["Si", 0.2536, 0.8716, 0.6102], ["Si", 0.0257, 0.8874, 0.6636], ["O", 0.5629, 0.0007, 0.72], ["O", 0.4397, 0.5484, 0.6992], ["O", 0.6415, 0.7429, 0.5439], ["Al", 0.9044, 0.8741, 0.2734], ["Si", 0.8477, 0.4078, 0.7452], ["O", 0.7499, 0.3665, 0.6299], ["O", 0.1365, 0.4165, 0.3372], ["O", 0.6533, 0.5342, 0.6201], ["O", 0.5236, 0.2635, 0.5759], ["O", 0.8076, 0.4272, 0.8025], ["O", 0.7989, 0.4407, 0.4838], ["O", 0.5629, 0.8334, 0.3042], ["O", 0.2329, 0.1763, 0.3553], ["Al", 0.1664, 0.1292, 0.7381], ["Al", 0.1243, 0.7689, 0.4102], ["Al", 0.7236, 0.4818, 0.6644], ["Al", 0.2013, 0.1919, 0.4848], ["Al", 0.5127, 0.4293, 0.5855], ["O", 0.724, 0.6497, 0.4688], ["O", 0.9114, 0.9307, 0.7779], ["O", 0.8804, 0.1107, 0.4215], ["O", 0.7958, 0.5611, 0.3882], ["O", 0.95, 0.3838, 0.4], ["Al", 0.8599, 0.6224, 0.2523], ["O", 0.3219, 0.2824, 0.7178], ["O", 0.3197, 0.5978, 0.2815], ["O", 0.8193, 0.9903, 0.6969], ["O", 0.2827, 0.8443, 0.4395], ["Si", 0.4642, 0.2774, 0.729], ["O", 0.714, 0.2044, 0.5495], ["Si", 0.3926, 0.1393, 0.5423], ["Al", 0.4268, 0.0084, 0.445], ["Al", 0.1435, 0.5142, 0.8343], ["O", 0.1932, 0.8423, 0.2302], ["O", 0.0916, 0.824, 0.8861], ["Si", 0.3318, 0.4585, 0.8281], ["Si", 0.5541, 0.7731, 0.5842], ["O", 0.1466, 0.9075, 0.3651], ["Al", 0.8206, 0.2163, 0.3889], ["O", 0.9505, 0.2872, 0.4963], ["O", 0.5321, 0.0168, 0.9033], ["O", 0.5083, 0.4839, 0.5253], ["O", 0.8079, 0.8137, 0.3297], ["O", 0.8465, 0.5176, 0.7097], ["Si", 0.6659, 0.1091, 0.7608], ["O", 0.9647, 0.7902, 0.7121], ["Al", 0.8341, 0.5904, 0.456], ["Si", 0.2057, 0.4415, 0.2814], ["Al", 0.3965, 0.7435, 0.3187], ["O", 0.2654, 0.6243, 0.4956], ["Al", 0.1463, 0.898, 0.2934], ["O", 0.2371, 0.3211, 0.269], ["O", 0.9247, 0.534, 0.2219], ["O", 0.7858, 0.0807, 0.7803], ["O", 0.3996, 0.147, 0.8722], ["Al", 0.705, 0.0434, 0.5607], ["O", 0.903, 0.566, 0.8846], ["O", 0.0744, 0.0077, 0.2745], ["O", 0.3012, 0.2039, 0.5347], ["O", 0.331, 0.8594, 0.3154], ["O", 0.1244, 0.035, 0.6855], ["Si", 0.4869, 0.0373, 0.677], ["O", 0.9976, 0.7159, 0.4508], ["O", 0.4019, 0.0698, 0.3786], ["O", 0.4725, 0.534, 0.8002], ["O", 0.3519, 0.9045, 0.6591], ["O", 0.2846, 0.5337, 0.8685], ["Al", 0.0968, 0.3548, 0.7356], ["O", 0.199, 0.4286, 0.79], ["O", 0.6712, 0.8663, 0.3974], ["Al", 0.3676, 0.7476, 0.4499], ["O", 0.9839, 0.7615, 0.2843], ["O", 0.7086, 0.297, 0.8877], ["O", 0.2153, 0.0946, 0.7955], ["Al", 0.7116, 0.1766, 0.2982], ["O", 0.7208, 0.6899, 0.7505], ["Si", 0.9276, 0.1341, 0.4805], ["O", 0.2341, 0.085, 0.4444], ["O", 0.7327, 0.2527, 0.7315], ["O", 0.1806, 0.3822, 0.6805], ["O", 0.1131, 0.6446, 0.8277], ["Si", 0.5464, 0.7071, 0.4009], ["O", 0.7729, 0.0274, 0.5024], ["O", 0.9888, 0.4107, 0.7495], ["Si", 0.5989, 0.6289, 0.5011], ["Si", 0.8826, 0.0394, 0.7507], ["O", 0.7385, 0.5327, 0.2986], ["Al", 0.7226, 0.9172, 0.3281], ["Si", 0.4095, 0.0231, 0.3174], ["O", 0.5475, 0.9025, 0.5642], ["Si", 0.6494, 0.2444, 0.5977], ["Al", 0.7943, 0.4518, 0.3434], ["Al", 0.558, 0.5652, 0.7428], ["O", 0.0301, 0.0921, 0.4992], ["O", 0.471, 0.2701, 0.7892], ["Si", 0.8357, 0.417, 0.8602], ["O", 0.5098, 0.67, 0.46], ["O", 0.5737, 0.6081, 0.3682], ["Al", 0.1339, 0.4156, 0.5034], ["Al", 0.7875, 0.2906, 0.4902], ["O", 0.8191, 0.0515, 0.6035], ["Si", 0.0571, 0.486, 0.3609], ["O", 0.0858, 0.4278, 0.2423], ["Si", 0.7961, 0.9317, 0.6402], ["O", 0.932, 0.7247, 0.8072], ["O", 0.1347, 0.6397, 0.3767], ["O", 0.7035, 0.1669, 0.4404], ["Si", 0.2442, 0.0655, 0.3869], ["O", 0.3088, 0.3153, 0.8496], ["O", 0.4613, 0.1163, 0.4938], ["O", 0.77, 0.0931, 0.3379], ["O", 0.1436, 0.4725, 0.5643], ["Al", 0.6893, 0.9947, 0.4428], ["O", 0.5845, 0.4252, 0.7141], ["O", 0.8187, 0.9679, 0.2638], ["Si", 0.0132, 0.6939, 0.8492], ["Si", 0.3309, 0.41, 0.6739], ["O", 0.9026, 0.8802, 0.6312], ["O", 0.453, 0.1516, 0.6988], ["O", 0.7251, 0.2818, 0.3489], ["H", 0.2857, 0.8688, 0.2225], ["H", 0.7656, 0.9635, 0.2353], ["H", 0.728, 0.7163, 0.2107], ["H", 0.1369, 0.7488, 0.2202], ["H", 0.9464, 0.2925, 0.8612], ["H", 0.4449, 0.9544, 0.9178], ["H", 0.6017, 0.0183, 0.9248], ["H", 0.1302, 0.9099, 0.8693]]}, "definitions": "The barrier for holes is the channel's valence edge less the insulator's, and that for electrons is the insulator's conduction edge less the channel's. By our own rule, the glass's valence edge passes over one filled level for every 20 anions, which in oxides usually puts it 0.2 to 0.7 eV under the highest, and with nitrogen can put it further. Its conduction edge passes over up to as many empty levels that are spread over fewer than ten atoms.", "run_times": ["r²SCAN and HSE06 on the channel in our DFT code, 2 runs (3 to 12 atoms): 10 to 58 s each on 16 vCPUs (AMD EPYC).", "melt, quench and vibrations of the glass with PET-MAD, 6 runs (121 atoms): 1,973 to 2,787 s each on 4 vCPUs (AMD EPYC).", "r²SCAN relaxation of the glass in our DFT code, 6 runs (121 atoms): 88 to 274 s each on 16 vCPUs (AMD EPYC).", "levels of the glass in our DFT code, once with HSE06 and twice with dielectric-dependent PBE0, 6 runs (121 atoms): 221 to 248 s each on 16 vCPUs (AMD EPYC).", "melt and quench of the film with PET-MAD, 16 runs (155 atoms): 986 to 2,612 s each on 4 vCPUs (AMD EPYC, Intel Xeon).", "relaxation of the sheet on the film with PET-MAD and D3, 16 runs (191 atoms): 326 to 920 s each on 4 vCPUs (AMD EPYC, Intel Xeon).", "r²SCAN+rVV10 relaxation of the stack in our DFT code, 16 runs (191 atoms): 73 to 183 s each on 16 vCPUs (AMD EPYC, Intel Xeon)."]}